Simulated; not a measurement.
{"formula": "Bi2OF4", "space_group": "C2/c", "property": "Seebeck coefficient against doping and temperature", "of": {"carriers": "electrons"}, "method": {"name": "Boltzmann equation at a constant relaxation time, on r²SCAN's bands with spin–orbit coupling", "program": "The DFT code and BoltzTraP2 26.3.1", "known_error": "In our only tests with gaps over 1 eV in r²SCAN, on three oxides and TiCoSb, whose gaps reach 2.2 eV, it fell short of all 14 measured coefficients, typically by a third."}, "notes": ["BoltzTraP2 interpolated the bands from 187 k-points that symmetry leaves distinct, and misses further points near the edges by about 1 meV.", "Each mass is that of one parabolic band with as many electrons and the same conductivity or Seebeck coefficient.", "The values without an axis are for grains of all orientations side by side. In so low a symmetry the axes are the conductivity's principal ones, which are found anew at each doping and temperature.", "While one sign of carrier conducts, the coefficient depends on how the relaxation time changes with energy, and not on its length. The second set of values has scattering in proportion to the density of states, which in doped crystals missed measurements by more, nearly always falling short, and sometimes had the wrong sign.", "The highest power factor is sought among the dopings of 10¹⁷ to 10²¹ per cm³ that give the coefficient the carriers' own sign, and leave the Fermi level within 0.5 eV of the gap.", "Doping only moves the Fermi level in the static crystal's bands, which is crude at 10²¹ per cm³. Phonon drag and polarons are left out, and whether the crystal can be so doped or so heated isn't calculated.", "The remaining notes are on the crystal's structure and ground state.", "With spin–orbit coupling a gap in r²SCAN is usually too narrow, so it needn't be nearer the real one than the gap without."], "caution": "The crystal's structure or ground state is in some doubt; see the notes after the results.", "structure": {"cell": {"a": 13.236, "b": 5.98, "c": 5.488, "beta": 115.07}, "sites": [["Bi", "8f", 0.1086, 0.2186, 0.1437], ["O", "4e", 0, 0.9817, 0.25], ["F", "8f", 0.0765, 0.3597, 0.5109], ["F", "8f", 0.2246, -0.013, 1.0075]], "relaxed_in": "r²SCAN", "starting_structure": "a calculated one from the Materials Project"}, "values": {"net_doping_per_cm3": [1e+18, 1e+19, 1e+20, 1e+21], "seebeck_coefficient_microvolt_per_K": {"300 K": [-626, -428, -236, -72], "600 K": [-704, -506, -309, -121], "900 K": [-746, -547, -350, -156]}, "seebeck_coefficient_with_scattering_by_density_of_states_microvolt_per_K": {"300 K": [-562, -364, -178, -41], "600 K": [-654, -456, -260, -79], "900 K": [-702, -503, -306, -115]}, "seebeck_coefficient_by_axis_microvolt_per_K": {"best conducting": {"300 K": [-630, -432, -240, -75], "600 K": [-707, -509, -312, -122], "900 K": [-749, -550, -352, -159]}, "second": {"300 K": [-633, -435, -242, -73], "600 K": [-708, -509, -312, -121], "900 K": [-744, -546, -348, -152]}, "third": {"300 K": [-610, -412, -220, -64], "600 K": [-694, -495, -299, -117], "900 K": [-742, -543, -346, -157]}}, "conductivity_over_relaxation_time_1e18_per_ohm_m_s": {"300 K": [0.014, 0.14, 1.3, 10], "600 K": [0.01, 0.1, 1.0, 8.2], "900 K": [0.0078, 0.078, 0.76, 6.5]}, "conductivity_over_relaxation_time_by_axis_1e18_per_ohm_m_s": {"best conducting": {"300 K": [0.017, 0.17, 1.7, 13], "600 K": [0.013, 0.13, 1.3, 11], "900 K": [0.01, 0.1, 0.99, 8.4]}, "second": {"300 K": [0.014, 0.14, 1.4, 11], "600 K": [0.011, 0.11, 1.1, 9.0], "900 K": [0.0084, 0.084, 0.82, 7.0]}, "third": {"300 K": [0.01, 0.1, 0.96, 6.2], "600 K": [0.0068, 0.068, 0.66, 5.0], "900 K": [0.0049, 0.049, 0.48, 4.0]}}, "fermi_level_above_the_conduction_band_bottom_eV": {"300 K": [-0.12, -0.06, 0.0, 0.1], "600 K": [-0.31, -0.19, -0.07, 0.08], "900 K": [-0.52, -0.34, -0.16, 0.04]}, "conductivity_mass_in_electron_masses": {"300 K": [2.0, 2.0, 2.1, 2.7], "600 K": [2.7, 2.7, 2.8, 3.4], "900 K": [3.6, 3.6, 3.7, 4.4]}, "seebeck_mass_in_electron_masses": {"300 K": [2.8, 2.8, 2.8, 2.5], "600 K": [2.6, 2.6, 2.5, 2.3], "900 K": [2.4, 2.4, 2.3, 2.2]}, "highest_power_factor_over_relaxation_time_1e10_W_per_m_K2_s": {"300 K": 8.8, "600 K": 14, "900 K": 16}, "doping_at_that_power_factor_per_cm3": {"300 K": 3e+20, "600 K": 5e+20, "900 K": 7e+20}, "seebeck_coefficient_at_that_power_factor_microvolt_per_K": {"300 K": -160, "600 K": -181, "900 K": -187}, "gap_of_these_bands_eV": 4.13}, "ground_state": {"method": "r²SCAN", "program": "dft", "energy_above_hull_meV_per_atom": 0, "magnetic_order": "none"}, "notes_on_the_results": {"notes": ["The bands have a gap of 4.13 eV, against a gap of 4.88 eV without spin–orbit coupling.", "Within 0.3 eV of their bottom, the conduction bands have minima at a point near k = (0.99, 0.35, 0) (2 valleys) and at the zone-boundary point k = (1, 0, 0) (one valley, 0.24 eV higher). Here k is in the reciprocal axes of the conventional cell. Valleys with a barrier of under 15 meV between them count as one.", "The remaining notes are on the crystal's structure and ground state.", "The crystal's relaxation moved far from the starting structure.", "Without spin–orbit coupling, a wide gap in r²SCAN of an oxide of Bi is typically within about 10% of the measured edge of absorption."]}, "run_times": {"this_property": ["r²SCAN+SOC single point with band energies, 2 runs (14 atoms, 48 k-points): 22 s (bands at 58 k-points) and 32 s (bands at 157 k-points) on 16 vCPUs (AMD EPYC).", "BoltzTraP2, band interpolation and Boltzmann transport (14 atoms, 10 bands, 187 irreducible k-points): 7 s on 4 vCPUs (AMD EPYC).", "BoltzTraP2, band interpolation and search for valleys (14 atoms, 10 bands, 187 irreducible k-points): 3 s on 4 vCPUs (AMD EPYC).", "Together these used 15 vCPU-minutes."]}}